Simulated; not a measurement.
{"formula": "MnCo3", "space_group": "P4/mmm", "property": "magnetic ground state among collinear orders", "method": {"name": "r²SCAN", "program": "dft", "known_error": "On metals of V to Ni other than oxides and halides in our tests, it told rightly whether a magnet has a net moment or is an antiferromagnet in 82 of 96, made strong magnets' net moments 14% too large on average, and gave moments to 13 of 22 that have no magnetic order. Its competing phases and elements may have used any of our builds. Put on one zero, their energies agreed within 0.13 meV per atom in nine of ten, but about one magnetic run in fifty ended in another state."}, "notes": ["The moments are spins alone, and a site's is that within a sphere whose radius is about 0.4 of its atom's shortest bond.", "A label such as Co1 counts that element's sites, in the structure's order.", "Moments that are too large can reverse the polarisation's sign, as they do in iron.", "In our tests r²SCAN made most magnetic metals' net moments too large, a few by over half. A weak moment can be several times too large, and even a large one may not be real."], "caution": "Some of these results are doubtful; see the notes after them.", "values": {"magnetic_order": "ferromagnetic", "kind_of_order_is_decided_in_this_method": true, "net_moment_μB_per_formula_unit": 9.03, "magnetisation_T": 2.29, "site_moments_μB": {"Mn": 3.36, "Co1": 2.15, "Co2": 1.94}, "spin_polarisation_at_fermi_level_percent": -34, "list_of_orders": [{"order": "parallel spins", "energy_meV_per_magnetic_atom": 0}, {"order": "spins opposed in 1/4 of the Co2–Mn pairs at 2.46 Å, half of the Co1–Mn pairs at 2.84 Å and 1/3 of the Co2–Co2 pairs at 2.85 Å", "energy_meV_per_magnetic_atom": 218}, {"order": "spins opposed in half of the Co2–Mn pairs at 2.46 Å, none of the Co1–Mn pairs at 2.84 Å and 2/3 of the Co2–Co2 pairs at 2.85 Å", "energy_meV_per_magnetic_atom": 283}, {"order": "Co opposed to Mn (spins opposed in all of the Co2–Mn pairs at 2.46 Å, all of the Co1–Mn pairs at 2.84 Å and none of the Co2–Co2 pairs at 2.85 Å) (1.4 to 2.0 μB on Co)", "energy_meV_per_magnetic_atom": 342}]}, "measured": ["Measured on Co0.75Mn0.25 (alloy, Fm-3m): ordered moment 0.21 μB (for Mn, average moment).", "Measured on Co0.75Mn0.25 (alloy, Fm-3m): saturation moment per atom 0.5 μB (magnetisation)."], "structure": {"cell": {"a": 4.021, "c": 2.849}, "sites": [["Mn", "1a", 0, 0, 0], ["Co", "1c", 0.5, 0.5, 0], ["Co", "2e", 0, 0.5, 0.5]], "relaxed_in": "r²SCAN", "starting_structure": "a calculated one from the Alexandria database"}, "ground_state": {"method": "r²SCAN", "program": "dft", "energy_above_hull_meV_per_atom": 0}, "notes_on_the_results": {"notes": ["By their coarse meshes of k-points, the list's energies can be several meV off.", "The polarisation is averaged over about 0.1 eV, and is negative since it favours the minority spin.", "The crystal's relaxation began in space group Pmm2 with 4 atoms in the primitive cell, and ended within 0.03 Å of the higher symmetry of space group P4/mmm.", "This is the lowest state found from 18 collinear starts. The list's distances and energies, per Mn or Co atom, are from rougher runs with fewer k-points, on the structure relaxed from parallel spins. With the two compared states relaxed and with the full k-points, the best other state lies 204 meV per Mn or Co atom higher. The list leaves out further states, from +307 up."]}}